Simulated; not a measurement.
{"material": "amorphous SiO₂/largely crystalline HfO₂ with an oxide layer of 75% Ga and 25% C", "family": "dipole layers between amorphous silica and largely crystalline hafnia", "design": {"dopant": "C", "codopant": "Ga", "share": 75}, "added_cations_1e14_per_cm2": {"C": 1.81, "Ga": 5.44}, "method": "Learned potentials made this structure. NEP89 quenched the two films, and PET-MAD relaxed them, and then, with every mass set to 25 u, melted the middle of the stack at 5000 K, held it at 3200 K for 4.5 ps, cooled it to 1400 K in 9 ps and then to 100 K, and relaxed it. r²SCAN at 500 eV (PAW, Γ point, dipole correction) then relaxed it for up to 12 steps, towards 0.12 eV/Å. Atoms tagged 0 stayed where the potentials put them, and those tagged 2 moved as one body. The undoped stacks' and crystalline oxides' values were calculated beforehand in the DFT code, with the same PAW files. A threshold shift is the vacuum step of a blank, which is the same stack with a layer of HfO₂, less this stack's. In trials with C alone, no chain of bonds joined the silica to the hafnia in 12 of 16 cells. The shift of such a cell is that of two separate faces with the oxide between them, and not of a bonded gate stack. About half of the carbon was free CO₂.", "check_against_measurements": "This method missed its check: for six elements, differences between mean shifts were 0.32 V off, where 0.25 was allowed and predicting no change gives 0.44. That supports a large change's direction, and not its size. The other quantities are unchecked. No measured shift was compared for C. No measured shift was compared for Ga.", "limits": "There is no silicon channel, gate metal or fixed charge, and the layer was put at the interface by hand. The potentials have no explicit long-range electrostatics. PET-MAD's energies favour large dipoles more than r²SCAN's do, so it probably exaggerates differences between layers. The slab's free faces can set its gap. The melt's height is fixed by an assumed volume for each oxide, which the added thickness mostly repeats.", "note": "This is one small glass. Its step scatters from glass to glass by 0.6 to 1.2 V, depending on the layer, so only the mean of many is a prediction. A state's shares are as the DFT code divides it among the atoms, and another division would give other shares.", "zero_of_the_shifts": "The blank only adds HfO₂ to HfO₂, which should shift nothing, yet its vacuum step lies 0.26 ± 0.05 V from that of the stack with no layer, for an unknown cause. So the zero of these shifts is unsure by about that much, and those from the blank were mostly more negative than the measured ones.", "threshold_shift_of_all_cells_V": {"mean": 0.051, "standard_error": 0.082, "cells": 126, "mean_from_the_stack_with_no_layer": 0.314}, "r2SCAN": {"vacuum_step_hafnia_less_silica_eV": -0.989, "slab_gap_eV": 4.289, "highest_filled_state_shares": {"O": 0.95, "Si": 0.0, "Hf": 0.05, "Ga": 0.0, "C": 0.0}, "lowest_empty_state_shares": {"O": 0.62, "Si": 0.03, "Hf": 0.16, "Ga": 0.18, "C": 0.01}, "threshold_shift_V": 0.073, "largest_force_left_eV_per_angstrom": 0.089, "dopants": {"C": {"effective_coordination_number": 2.49, "oxygen_bond_angstrom": 1.22, "share_of_its_oxygens_on_Si": 0.0, "share_of_its_oxygens_on_Hf": 0.4}, "Ga": {"effective_coordination_number": 3.89, "oxygen_bond_angstrom": 1.854, "share_of_its_oxygens_on_Si": 0.21, "share_of_its_oxygens_on_Hf": 0.68}}, "Si_O_Si_bridges": 45, "oxygens_on_one_Si": 6, "O_O_bonds": 0}, "structure_from_the_learned_potentials": {"cell_angstrom": [10.5, 10.5, 29.0], "elements": "O O O O O O O O O O Si O O Si O Si O Si Si Si O O Si O Si Si O O O O O O O O O Si Si Si Si O O O O Si Si Si Si O O O O O O Si O Si Si Si O Si Si O O O Si O O O O O O O O O Hf O O Hf O O O O Hf Hf O Hf Hf O O O O O O O Hf Hf Hf O O O Hf O O O O Hf O O O O O Hf Hf O O O O Hf O O O Hf Hf O O Hf Hf O O O Hf O Hf O O Hf Hf O Hf O Hf O O O O O Ga O O O Ga O Ga Ga Ga O Ga C O O C O O O O", "tags": "111111010110011001101100110001111110100000001100101011010100010101000000212212122222111121121111122112211112221212222211212122112222211111212211111111111111111111111", "positions_angstrom": [[1.933, 4.574, 11.832], [1.926, 9.035, 12.124], [9.873, 10.261, 10.882], [1.642, 0.44, 9.658], [10.009, 4.311, 10.888], [0.067, 3.34, 13.453], [4.453, 9.65, 6.768], [10.16, 0.677, 13.399], [8.537, 1.467, 6.319], [9.023, 6.628, 11.13], [3.391, 4.288, 11.146], [7.376, 3.233, 5.006], [0.946, 4.693, 7.008], [4.948, 3.049, 13.311], [5.832, 0.073, 10.568], [6.876, 3.673, 8.929], [5.668, 2.308, 6.531], [6.249, 0.411, 12.09], [1.922, 1.984, 10.127], [7.638, 4.477, 6.047], [7.572, 4.683, 9.983], [6.963, 2.122, 9.428], [7.037, 1.801, 5.791], [3.736, 7.984, 8.826], [9.851, 2.067, 14.232], [0.096, 10.344, 9.472], [4.227, 7.091, 6.42], [0.634, 2.072, 6.599], [2.06, 8.692, 6.901], [9.45, 8.652, 12.848], [4.576, 4.228, 12.263], [3.763, 5.468, 10.06], [7.796, 0.182, 12.375], [0.913, 2.187, 11.362], [8.53, 6.428, 13.9], [10.15, 5.696, 7.031], [8.566, 7.311, 12.552], [1.544, 3.213, 7.337], [5.978, 0.838, 9.178], [6.539, 0.26, 5.414], [0.088, 8.867, 8.733], [5.784, 6.479, 8.396], [7.687, 3.846, 7.545], [4.573, 2.698, 7.657], [5.502, 8.02, 12.4], [4.593, 6.803, 9.56], [0.469, 8.68, 7.151], [9.09, 5.178, 5.906], [4.94, 7.534, 10.978], [5.279, 3.87, 8.571], [5.408, 9.692, 12.842], [10.352, 9.984, 6.376], [3.321, 2.72, 10.6], [9.344, 10.206, 12.398], [9.738, 0.863, 8.506], [0.569, 3.664, 11.943], [5.798, 6.813, 6.789], [9.068, 5.371, 10.095], [4.536, 1.378, 8.613], [9.944, 0.983, 6.905], [3.575, 8.362, 7.238], [7.066, 7.813, 12.261], [6.461, 5.6, 5.96], [3.695, 2.387, 14.079], [6.073, 9.755, 6.63], [5.886, 3.656, 14.546], [9.519, 5.755, 8.525], [6.605, 8.215, 6.478], [3.15, 3.108, 6.996], [6.627, 10.364, 8.046], [1.504, 2.949, 8.925], [10.481, 7.232, 6.634], [4.669, 1.341, 22.177], [6.856, 8.453, 15.661], [1.167, 8.062, 23.566], [1.164, 9.316, 21.983], [2.692, 1.239, 16.643], [6.416, 5.477, 22.466], [1.484, 6.357, 15.103], [1.169, 6.59, 22.179], [6.415, 4.102, 23.936], [8.163, 9.318, 21.984], [9.916, 5.479, 22.466], [4.669, 2.81, 23.568], [3.254, 6.354, 16.5], [1.191, 4.033, 19.841], [5.192, 9.16, 15.051], [1.173, 7.811, 17.971], [8.166, 6.593, 22.176], [1.061, 0.12, 18.136], [6.85, 2.47, 19.664], [1.17, 4.064, 21.986], [6.446, 10.173, 20.165], [10.027, 7.969, 19.988], [4.88, 4.753, 16.242], [2.937, 6.501, 18.687], [1.096, 9.249, 19.766], [2.918, 1.663, 23.994], [2.916, 4.104, 23.945], [6.65, 5.318, 20.316], [9.746, 1.413, 17.649], [9.912, 1.664, 23.994], [2.918, 6.914, 23.994], [5.118, 2.828, 16.899], [2.792, 8.09, 19.94], [8.174, 3.928, 19.896], [3.239, 4.981, 14.844], [6.416, 9.354, 23.942], [8.167, 1.346, 22.168], [4.667, 6.592, 22.175], [1.086, 5.356, 18.315], [9.914, 0.228, 22.467], [4.513, 9.338, 19.872], [6.415, 6.911, 23.993], [9.916, 6.914, 23.992], [4.673, 9.317, 21.981], [4.664, 4.065, 21.985], [2.916, 0.228, 22.466], [4.992, 7.703, 18.852], [9.884, 5.187, 20.341], [1.166, 1.34, 22.183], [6.416, 6.251, 18.579], [4.668, 8.062, 23.566], [9.97, 10.488, 20.351], [2.917, 9.355, 23.935], [8.167, 2.812, 23.562], [6.481, 1.205, 18.325], [8.254, 5.137, 18.31], [8.167, 4.07, 21.98], [6.421, 1.661, 23.991], [8.166, 8.062, 23.567], [9.915, 4.105, 23.938], [6.419, 0.225, 22.466], [2.703, 5.367, 20.306], [10.309, 1.877, 15.803], [9.814, 6.489, 18.609], [8.352, 9.292, 19.89], [7.792, 2.102, 16.987], [1.167, 2.814, 23.57], [7.851, 7.677, 18.816], [2.918, 5.476, 22.471], [9.912, 9.355, 23.939], [2.8, 0.058, 20.258], [6.517, 5.866, 16.421], [3.688, 9.153, 16.294], [4.799, 7.563, 13.77], [6.958, 2.243, 15.338], [4.625, 5.233, 18.184], [9.423, 6.951, 16.587], [0.711, 9.294, 15.485], [0.56, 7.651, 16.139], [2.869, 10.235, 13.864], [2.059, 10.022, 16.38], [2.834, 1.148, 18.578], [4.146, 1.732, 15.71], [4.59, 0.387, 18.485], [7.854, 6.924, 15.526], [2.372, 9.63, 13.0], [2.397, 2.724, 19.193], [8.281, 0.081, 18.286], [2.613, 5.909, 15.449], [8.275, 2.321, 14.156], [5.722, 0.71, 15.404], [9.895, 2.822, 19.039], [5.786, 1.871, 12.553]]}, "structure_after_r2SCAN": {"cell_angstrom": [10.5, 10.5, 29.0], "elements": "O O O O O O O O O O Si O O Si O Si O Si Si Si O O Si O Si Si O O O O O O O O O Si Si Si Si O O O O Si Si Si Si O O O O O O Si O Si Si Si O Si Si O O O Si O O O O O O O O O Hf O O Hf O O O O Hf Hf O Hf Hf O O O O O O O Hf Hf Hf O O O Hf O O O O Hf O O O O O Hf Hf O O O O Hf O O O Hf Hf O O Hf Hf O O O Hf O Hf O O Hf Hf O Hf O Hf O O O O O Ga O O O Ga O Ga Ga Ga O Ga C O O C O O O O", "tags": "111111010110011001101100110001111110100000001100101011010100010101000000212212122222111121121111122112211112221212222211212122112222211111212211111111111111111111111", "positions_angstrom": [[1.945, 4.571, 11.759], [1.765, 8.595, 11.955], [9.875, 10.231, 10.865], [1.648, 0.421, 9.643], [10.005, 4.304, 10.865], [0.133, 3.36, 13.418], [4.453, 9.65, 6.768], [10.186, 0.677, 13.327], [8.537, 1.467, 6.319], [9.06, 6.651, 11.052], [3.387, 4.275, 11.065], [7.376, 3.233, 5.006], [0.946, 4.693, 7.008], [4.955, 3.009, 13.145], [5.855, 0.009, 10.527], [6.876, 3.673, 8.929], [5.668, 2.308, 6.531], [6.272, 0.369, 12.038], [1.924, 1.965, 10.11], [7.638, 4.477, 6.047], [7.572, 4.684, 9.978], [6.958, 2.122, 9.431], [7.037, 1.801, 5.791], [3.736, 7.984, 8.826], [9.876, 2.08, 14.125], [0.098, 10.338, 9.462], [4.227, 7.091, 6.42], [0.634, 2.072, 6.599], [2.06, 8.692, 6.901], [9.436, 8.626, 12.837], [4.606, 4.23, 12.14], [3.719, 5.447, 9.967], [7.804, 0.145, 12.365], [0.904, 2.183, 11.325], [8.413, 6.362, 13.731], [10.15, 5.696, 7.031], [8.55, 7.314, 12.447], [1.544, 3.213, 7.337], [5.978, 0.838, 9.178], [6.539, 0.26, 5.414], [0.088, 8.867, 8.733], [5.784, 6.479, 8.396], [7.687, 3.846, 7.545], [4.573, 2.698, 7.657], [5.524, 7.995, 12.328], [4.573, 6.78, 9.528], [0.469, 8.68, 7.151], [9.09, 5.178, 5.906], [4.907, 7.473, 10.954], [5.279, 3.87, 8.571], [5.412, 9.666, 12.79], [10.352, 9.984, 6.376], [3.328, 2.69, 10.57], [9.352, 10.179, 12.38], [9.738, 0.863, 8.506], [0.585, 3.668, 11.896], [5.798, 6.813, 6.789], [9.071, 5.363, 10.073], [4.536, 1.378, 8.613], [9.944, 0.983, 6.905], [3.575, 8.362, 7.238], [7.083, 7.869, 12.089], [6.461, 5.6, 5.96], [3.708, 2.288, 13.851], [6.073, 9.755, 6.63], [5.854, 3.616, 14.399], [9.519, 5.755, 8.525], [6.605, 8.215, 6.478], [3.15, 3.108, 6.996], [6.627, 10.364, 8.046], [1.504, 2.949, 8.925], [10.481, 7.232, 6.634], [4.547, 1.406, 21.849], [6.838, 8.448, 15.604], [1.045, 8.127, 23.239], [1.042, 9.381, 21.656], [2.598, 1.269, 16.329], [6.294, 5.543, 22.138], [1.353, 6.237, 14.88], [1.047, 6.656, 21.851], [6.293, 4.168, 23.609], [8.041, 9.383, 21.656], [9.794, 5.545, 22.139], [4.546, 2.876, 23.24], [3.167, 6.364, 16.202], [1.061, 4.094, 19.524], [5.196, 9.151, 14.937], [1.126, 7.872, 17.679], [8.044, 6.659, 21.848], [0.948, 0.14, 17.817], [6.731, 2.519, 19.384], [1.048, 4.13, 21.659], [6.317, 10.23, 19.86], [9.909, 8.051, 19.662], [4.771, 4.713, 16.047], [2.843, 6.57, 18.405], [0.994, 9.29, 19.454], [2.796, 1.728, 23.666], [2.794, 4.169, 23.617], [6.53, 5.381, 20.006], [9.642, 1.425, 17.514], [9.79, 1.73, 23.666], [2.796, 6.98, 23.666], [5.006, 2.802, 16.75], [2.692, 8.15, 19.672], [8.05, 3.978, 19.588], [3.081, 4.813, 14.7], [6.294, 9.42, 23.614], [8.045, 1.411, 21.84], [4.545, 6.658, 21.847], [0.963, 5.415, 18.004], [9.792, 0.294, 22.139], [4.398, 9.396, 19.558], [6.293, 6.977, 23.666], [9.794, 6.979, 23.665], [4.551, 9.382, 21.654], [4.542, 4.131, 21.658], [2.794, 0.294, 22.139], [4.857, 7.756, 18.524], [9.764, 5.265, 20.032], [1.044, 1.406, 21.856], [6.3, 6.311, 18.284], [4.546, 8.127, 23.238], [9.848, 10.577, 19.98], [2.795, 9.42, 23.608], [8.044, 2.878, 23.235], [6.341, 1.297, 18.012], [8.143, 5.191, 18.008], [8.045, 4.135, 21.653], [6.299, 1.726, 23.663], [8.044, 8.128, 23.24], [9.793, 4.171, 23.61], [6.297, 0.291, 22.138], [2.58, 5.425, 19.992], [10.27, 1.866, 15.695], [9.696, 6.535, 18.331], [8.217, 9.359, 19.567], [7.741, 2.238, 16.788], [1.044, 2.879, 23.243], [7.722, 7.726, 18.54], [2.795, 5.541, 22.143], [9.79, 9.421, 23.611], [2.681, 0.131, 19.931], [6.399, 5.839, 16.166], [3.589, 9.229, 16.023], [4.87, 7.505, 13.702], [6.999, 2.261, 15.114], [4.512, 5.257, 17.941], [9.364, 6.986, 16.329], [0.692, 9.236, 15.134], [0.519, 7.631, 15.862], [2.747, 10.122, 13.4], [1.934, 10.068, 16.078], [2.722, 1.202, 18.259], [4.135, 1.678, 15.506], [4.469, 0.43, 18.17], [7.768, 6.893, 15.348], [2.233, 9.35, 12.693], [2.227, 2.781, 18.818], [8.12, 0.116, 17.958], [2.488, 5.811, 15.229], [8.314, 2.372, 13.95], [5.761, 0.707, 15.283], [9.778, 2.887, 18.847], [5.842, 1.861, 12.411]]}, "run_times": ["melt and quench of 2 cells with the learned potential PET-MAD, 64 runs (165 atoms): 2,053 to 5,381 s each on 4 vCPUs (AMD EPYC, Intel Xeon).", "r²SCAN relaxation, 126 runs (165 atoms): 139 to 1,157 s each on 16 vCPUs (AMD EPYC, Intel Xeon).", "HSE06 single point, 4 runs (165 atoms): 400 to 751 s each on 16 vCPUs (AMD EPYC, Intel Xeon)."]}